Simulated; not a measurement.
{"formula": "Y2ZrAlN", "space_group": "P4/mmm", "property": "orbital make-up of the electronic states", "method": {"name": "r²SCAN, with Löwdin's projections of the states", "program": "our DFT code", "known_error": "In our tests on 61 crystals, our DFT code and VASP agreed within 0.05 eV on a centre and 1 point on a share nine times in ten, but another choice of orbitals often changes a share by 10 to 60% of itself, and typically moves a centre by 0.1 eV, or by 0.3 for an early metal's d and 0.7 for a metal's p."}, "notes": ["Our DFT code projects the states on free atoms' orbitals, made orthogonal by Löwdin's method, and our own script averages over energy, so counts and shares are approximate.", "A shell's centre is the mean energy of the middle 80% of its filled states, over all its element's atoms, and its marks are the means around their 10% and 90% points. Its count includes its share of the bonds, so a formally empty shell has one too.", "What a shell has below the lowest energy that is counted, as in the 2s bands of N, O and F, is left out, so its count can be short.", "Energies are from the Fermi level, and states are counted down to −12 eV. A shell may have gaps between its marks, so its centre is a mean and needn't be a level. Weight in a distant band can pull a mark far out, and the centre too.", "Densities of states are of both spins, and are converged to about 5%, except beside narrow peaks and in dips. Those at the Fermi level are averaged over about 0.1 eV, so beside a steep edge they take in its tail.", "The rest of the states lies in shells that aren't named, such as most elements' outer s, or in no orbital, as between the atoms. Most metals' empty p shells aren't projected on, so their neighbours' counts and shares take in part of that weight.", "The d shell of Y is wide enough to take in part of the neighbours' states, so its weight in the filled states and at the Fermi level can be too high."], "values": {"filled_shells": {"Y 4d": {"electrons_per_atom": 2.0, "centre_eV": -2.33, "lower_mark_eV": -5.3, "upper_mark_eV": -0.4}, "Zr 4d": {"electrons_per_atom": 2.8, "centre_eV": -2.1, "lower_mark_eV": -5.2, "upper_mark_eV": -0.3}, "Al 3p": {"electrons_per_atom": 2.4, "centre_eV": -1.96, "lower_mark_eV": -3.3, "upper_mark_eV": -1.2}, "N 2p": {"electrons_per_atom": 4.1, "centre_eV": -4.36, "lower_mark_eV": -5.6, "upper_mark_eV": -3.2}}, "states_at_the_fermi_level_per_eV_per_atom": 0.54, "mean_states_per_eV_per_atom_in_ranges_from_the_fermi_level": {"−1.5 to 0 eV": 0.47, "−0.3 to 0 eV": 0.48, "0 to 0.3 eV": 0.67, "0 to 1.5 eV": 0.8}, "shares_at_the_fermi_level_percent": {"Y 4d": 47, "Zr 4d": 42, "Al 3p": 2, "N 2p": 2, "the rest": 7}, "states_at_the_fermi_level_per_eV_per_atom_of_its_element": {"Y 4d": 0.63, "Zr 4d": 1.14, "Al 3p": 0.058, "N 2p": 0.056}}, "structure": {"cell": {"a": 4.756, "c": 4.471}, "sites": [["Y", "2e", 0, 0.5, 0.5], ["Zr", "1a", 0, 0, 0], ["Al", "1c", 0.5, 0.5, 0], ["N", "1b", 0, 0, 0.5]], "relaxed_in": "r²SCAN", "starting_structure": "a calculated one from the Alexandria database"}, "ground_state": {"method": "r²SCAN", "program": "our DFT code", "energy_above_hull_meV_per_atom": 88, "magnetic_order": "none"}, "notes_on_the_results": {"notes": ["Within 1.5 eV of the Fermi level the density of states, per eV and atom and averaged over about 0.1 eV, is highest (1.25) at +1.15 eV. Within 1.5 eV of the Fermi level it is lowest (0.24) at −0.90 eV."]}, "run_times": {"this_property": ["Our DFT code, r²SCAN single point with density of states (5 atoms, 8×8×8 k-mesh, 2,940-point k-mesh for the density of states): 22 s on 4 vCPUs (AMD EPYC)."]}}